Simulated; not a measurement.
{"property": "XPS core-level shifts at a defect", "host": "4H-SiC", "formula": "SiC", "space_group": "P6_3mc", "defect": "Al on a site of Si next to an interstitial O", "symbol": "Al_Si–O_i(+1)", "charge": 1, "series": ["Core-level shifts of Al in 4H-SiC"], "method": "Every value is calculated by DFT, and not measured, in the plane-wave PAW program VASP 6.6.1. The cell has 160 sites, on a lattice from r²SCAN in our DFT code, with one mean-value k-point, a cutoff of 410 eV and the PAW files Al_GW, C, O and Si_GW. The start is the lowest state of this charge in an earlier search of many sites, shapes and spins, in r²SCAN and HSE06. Its relaxation is in the meta-GGA r²SCAN, as a closed shell. That state's bonds, charges and core levels are used to choose at most three atoms, within 5.5 Å of the defect. On that structure, r²SCAN, the screened hybrid HSE06 and the GGA PBEsol give each one's binding energy as the difference of two total energies (ΔSCF), without and with a whole core hole. Its electron leaves the cell, the valence electrons relax, and the atoms and the other core electrons are held. The hole has no spin, and there is no spin–orbit coupling. Such an energy holds a constant of the PAW file, so only its shift is given, from a reference in the same supercell. Our own code aligns each cell with the perfect one by its far atoms' core levels, and takes out the potential of a charged defect's images, as Kumagai and Oba's point charges (Phys. Rev. B 89, 195205) in the crystal's calculated static permittivity. Bader charges are from critic2, with the smooth valence density summed in the whole density's basins, so they can differ from all-electron ones. The warm-ups start from neutral atoms' density, which in a charged cell draws a harmless warning from VASP's mixer (BRMIX).", "definitions": "A positive shift is to a higher binding energy. It's that between two peaks of one sample, with one Fermi level, in the limit of few defects. A defect that moves the Fermi level also moves all the peaks together, which isn't counted. A charged defect's own potential is counted, with no screening by free carriers or by a nearby defect of the other sign. The initial-state part is from the Kohn–Sham core level in the ground state, and the screening part is the rest, which is negative where the electrons screen the hole better than at the reference. The final state is the one that an SCF with a closed shell reached, and there are no satellites, widths or intensities. Few atoms lie beside a dilute defect, so a shift doesn't show that its peak could be seen. A small v is a vacancy.", "lab_check": "This method missed its lab check, whose mark was a mean miss of 25%. On 36 shifts of a host's atom with one or two known bonds changed, r²SCAN's mean miss was 0.63 eV, or 56% of the measured shifts' mean size (59% in HSE06 and 52% in PBEsol). Of the 34 that were measured at 0.3 eV or more, it gave 33 the right sign and 1 almost no shift, but it gave the smaller shift of Si–H in silicon the wrong sign. All are lines of O, C, Si, Ge or As, so no metal's line was checked, and none was measured at a lone defect in a bulk crystal. They are of the same bond at a surface, at an interface or in a film, where its strain, screening and charge differ. Our shift was too large in 13 of the 14 where our defect was charged (mostly O–H), and too small in 15 of the 22 where it was neutral. On 6 shifts between two forms of a guest, mostly in heavily doped or implanted samples, r²SCAN's mean miss was 2.55 eV (89%), with every sign right. Most of that miss is from two shifts in SiO₂ between forms of opposite charge, which it made about 2.5 times too large.", "known_error": "In our tests in r²SCAN, a cell about twice as large moved 35 shifts at 16 charged defects by a mean 0.02 eV (1.5% of their mean size) and at most 0.08, and 12 shifts at 6 neutral ones by a mean 0.04 eV (6%) and at most 0.15, at a deep defect in silicon. A cutoff of 600 eV with harder PAW files for the light elements moved 20 shifts by a mean 0.01 eV (0.7%). Like atoms' core levels in the perfect cells differ by up to 0.04 eV, and mostly by under 0.01, so a shift of under 0.1 eV means little. Searching 61 defects again, with three times the random moves, found a lower state at 7 of their 183 stable charges (4%).", "notes": ["In our tests on a few gas molecules, the frozen core of this PAW file for Al put two Al 2p shifts a mean 0.15 eV (12%) off all-electron ΔSCF's in PySCF."], "lines": [{"line": "Al 2p", "atom": "Al1", "which": "the defect's own Al", "neighbours_in_r²SCAN": "1 O at 1.91 Å and 3 C at 1.91 to 1.97 Å", "Bader_charge_in_r²SCAN_e": 2.31, "against": "the line of Al_Si(-1) in the same crystal", "note": "With the hole the lowest empty level lies only 0.17 eV in PBEsol above the highest filled one, at this k-point. So some charge may have fallen towards that hole, or another final state may lie close by, and this shift is less sure.", "shift_eV": {"r²SCAN": 1.8, "HSE06": 1.85, "PBEsol": 1.71}, "agreement_between_methods": "The three methods agree on the sign. They span 0.14 eV, or 8% of their mean size.", "parts_in_r²SCAN_eV": {"initial_state": 1.75, "screening": 0.05}, "alignment_and_images_included_in_r²SCAN_eV": 0.71, "reference_sites_in_r²SCAN": [{"neighbours": "4 C at 1.97 to 1.98 Å", "Bader_charge_e": 2.29}]}, {"line": "O 1s", "atom": "O2", "which": "the defect's own O", "neighbours_in_r²SCAN": "1 C at 1.34 Å, 1 Si at 1.72 Å and 1 Al at 1.91 Å", "Bader_charge_in_r²SCAN_e": -1.5, "against": "the line of O_C(+2) in the same crystal", "no_value": {"r²SCAN": "With the core hole, the far atoms feel about half of the usual charge or less, by a rough test of ours. So unless a filled defect level is only polarised, the valence band may have given the defect much of an electron, leaving a hole spread over the cell, whose energy this cell can't give."}}, {"line": "C 1s", "atom": "C3", "which": "the C whose bonds the defect changes most, or one of several such, which is on or near a site of its own, 1.3 Å from the nearest part of the defect", "neighbours_in_r²SCAN": "1 O at 1.34 Å and 2 Si at 1.84 Å", "Bader_charge_in_r²SCAN_e": -0.58, "against": "the line of C on the same kind of site in the perfect crystal", "no_value": {"r²SCAN": "With the core hole, a level was partly filled."}}], "structure_in_r²SCAN": {"shape": "One Al lies on a 4-fold site of Si, with 1 O at 1.91 Å and 4 C at 1.91 to 2.49 Å. One O lies 0.76 Å from a 4-fold site of C, with 1 C at 1.34 Å, 1 Si at 1.72 Å and 1 Al at 1.91 Å. Those two atoms are 1.91 Å apart. Of the host's other atoms, these have drawn apart: Si–C from 1.90 to 2.65 Å. The site of Si that holds Al is of kind 1 of 2, which has 4 C at 1.88 to 1.89 Å in the perfect crystal. The site of C that holds C and O is of kind 1 of 2, which has 4 Si at 1.88 to 1.90 Å in the perfect crystal.", "largest_force_eV_per_Å": 0.01, "triplet_above_the_closed_shell_at_this_structure_and_k_point_eV": 0.48, "nearest_and_most_shifted_atoms": {"columns": "atom, x, y and z (Å from the defect's middle), Bader charge (e), and initial-state shift (eV; Al 2p, C 1s, O 1s and Si 2p) from its own site in the perfect crystal, or for one of the defect's own atoms from its reference", "rows": ["Al1 0.001 0.756 0.581 +2.31 +1.75", "O2 -0.001 -0.756 -0.580 -1.50 -0.75", "C3 -0.003 -1.721 0.343 -0.58 +3.83", "Si4 -0.006 -1.186 -2.250 +2.82 +1.10", "C5 -1.644 1.461 -0.090 -2.77 -0.23", "C6 1.645 1.465 -0.090 -2.77 -0.23", "C7 0.000 0.429 2.525 -2.70 +0.41", "C8 -0.003 0.590 -2.670 -2.72 +0.27", "Si9 1.697 -2.297 0.741 +2.75 +0.46", "Si10 -1.702 -2.315 0.731 +2.75 +0.47", "C11 1.526 -2.155 -2.578 -2.73 +0.58", "C12 -1.536 -2.161 -2.578 -2.74 +0.59", "Si13 -1.563 3.184 0.576 +2.75 +0.17", "Si14 1.569 3.191 0.574 +2.75 +0.15", "Si15 0.001 2.256 3.107 +2.70 +0.42", "Si16 -1.567 1.420 -1.954 +2.74 +0.22", "C17 3.061 -1.287 -0.019 -2.72 +0.62", "C18 -3.063 -1.294 -0.022 -2.72 +0.62", "C19 1.543 -3.987 -0.030 -2.67 +0.69", "C20 -1.558 -4.010 -0.030 -2.68 +0.66"]}, "references": {"Al_Si(-1)": "One Al lies on a 4-fold site of Si, with 4 C at 1.97 to 1.98 Å. The site of Si that holds Al is of kind 2 of 2, which has 4 C at 1.89 to 1.90 Å in the perfect crystal.", "O_C(+2)": "One O lies on a 4-fold site of C, with 4 Si at 2.00 to 2.02 Å. The site of C that holds O is of kind 1 of 2, which has 4 Si at 1.88 to 1.90 Å in the perfect crystal."}, "primitive_cell_Å": ["3.0779 0.0000 0.0000", "-1.5390 2.6655 0.0000", "0.0000 0.0000 10.0772"], "supercell_matrix": [[0, 4, 0], [2, -1, -1], [-5, -2, 0]], "nearest_image_Å": 12.3}, "run_times": ["r²SCAN relaxation in VASP, with core levels and a triplet's single point, 3 runs (160 to 161 atoms): 237 to 726 s each on 16 vCPUs (AMD EPYC, Intel Xeon).", "r²SCAN relaxation of the perfect cell in VASP, with core levels and Bader charges (160 atoms): 369 s on 16 vCPUs (AMD EPYC).", "r²SCAN single point in VASP, and its Bader charges in critic2, 4 runs (160 to 161 atoms): 228 to 369 s each on 16 vCPUs (AMD EPYC).", "r²SCAN single points without a core hole and with each, in VASP, from a semilocal warm-up, 4 runs (160 to 161 atoms): 347 to 752 s each on 16 vCPUs (AMD EPYC, Intel Xeon).", "HSE06 single point without a core hole, in VASP, from a semilocal warm-up, 3 runs (160 to 161 atoms): 531 to 800 s each on 16 vCPUs (AMD EPYC, Intel Xeon).", "HSE06 single point with a core hole, in VASP, from a semilocal warm-up, 4 runs (160 to 161 atoms): 568 to 755 s each on 16 vCPUs (AMD EPYC).", "PBEsol single points without a core hole and with each, in VASP, from a semilocal warm-up, 3 runs (160 to 161 atoms): 165 to 249 s each on 16 vCPUs (AMD EPYC, Intel Xeon).", "PBEsol single point without a core hole, in VASP, from a semilocal warm-up (160 atoms): 72 s on 16 vCPUs (AMD EPYC)."]}